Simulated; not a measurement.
{"formula": "Na5EuNbP4", "space_group": "Cc", "property": "refractive index and optical absorption", "method": {"name": "r²SCAN by independent particles, moved to HSE06's gap, without excitons, local fields, phonons or spin–orbit coupling", "program": "dft", "known_error": "We have no test on magnets, and in our tests on 54 other crystals with direct gaps over 1.2 eV, it missed the refractive index measured below the gap by 3% on average."}, "notes": ["The onsets share the error of HSE06's gap. In our tests on three rock-salt chalcogenides of divalent europium, HSE06's gap was 1 to 1.5 eV narrower than the measured one, and we have no test on its other compounds.", "The remaining notes are on the crystal's structure and ground state.", "r²SCAN can make the volume of a compound of divalent Eu 5% too small.", "r²SCAN puts europium's filled 4f states too high, so the real gap may be much wider than r²SCAN's.", "r²SCAN can choose the wrong magnetic order, or give one to a crystal that really has none."], "caution": "Some of these results are doubtful; see the notes after them.", "values": {"refractive_index_at_long_wavelengths": 2.57, "electronic_permittivity": 6.61, "refractive_index_at_589_nm": 2.79, "refractive_index_at_589_nm_by_polarisation": {"at 18° from a": 2.67, "along b": 2.69, "at 17° from c": 3.0}, "birefringence_at_long_wavelengths": 0.266, "birefringence_at_589_nm": 0.328, "abbe_number": null, "onset_of_direct_absorption_at_1_per_μm_eV": 1.49, "onset_above_band_gap_eV": 0.17, "onset_of_direct_absorption_at_10_per_μm_eV": 1.71, "direct_absorption_at_589_nm_per_μm": 8.4, "efficiency_of_an_ideal_solar_cell_0.5_μm_thick_by_direct_absorption_percent": 27.5}, "structure": {"cell": {"a": 9.249, "b": 16.078, "c": 7.267, "beta": 91.04}, "sites": [["Na", "4a", 0, 0.0337, 0], ["Na", "4a", 0.0112, 0.3611, 0.3354], ["Na", "4a", 0.2274, 0.4309, 0.8077], ["Na", "4a", 0.2887, 0.0703, 0.3475], ["Na", "4a", 0.3021, 0.2667, 0.4992], ["Eu", "4a", 0.2094, 0.236, 0.0064], ["Nb", "4a", 0.0077, 0.1649, 0.6105], ["P", "4a", 0.0026, 0.3066, 0.7206], ["P", "4a", 0.0082, 0.171, 0.2812], ["P", "4a", 0.2178, 0.0976, 0.7312], ["P", "4a", 0.2896, 0.4024, 0.201]], "relaxed_in": "r²SCAN", "starting_structure": "a guess, made by putting other elements into another crystal's structure, and relaxing or resizing it with learned potentials"}, "ground_state": {"method": "r²SCAN", "program": "dft", "energy_above_hull_meV_per_atom": 0, "magnetic_order": "ferromagnetic", "kind_of_order_is_decided_in_this_method": false}, "notes_on_the_results": {"notes": ["Every transition is moved up by 1.22 eV, which makes the least direct gap 1.47 eV, as in HSE06. The band gap in HSE06 is 1.32 eV, and without phonons nothing is absorbed between the two.", "The transition across r²SCAN's least direct gap, at Γ, is weak: its Kane energy 2|p|²/m is 0.05 eV, as a mean over polarisations. That is summed over the 2 transitions within about 0.03 eV of the lowest. The first transition at that point whose mean Kane energy is 1 eV or more lies 2.37 eV higher.", "Some polarisation reaches 1 per μm at 1.47 eV, and at 1.59 eV all of them do, a spread of 0.12 eV. The first polarisation lies at 44° from a and the last along b, 90° apart.", "Up to 8 eV, the mean ε₂, smoothed by 0.1 eV, has peaks of 2.6 at 1.8 eV, 7.2 at 3.8 eV, 8.4 at 4.4 eV and 8.2 at 5.8 eV.", "Light of 589 nm lies above the direct gap, so the index there is the real part of a complex one, which we haven't tested and which can change fast with the wavelength. The mean index rises by 0.0339 from 656 to 486 nm, for an Abbe number of 52.7, which doesn't count, since the crystal absorbs at or near those wavelengths.", "Sunlight (AM1.5G) offers 35.4 mA/cm² above the band gap of 1.32 eV, of which a film 500 nm thick on a mirror, with no reflection at its front, absorbs 29.3 by direct transitions. With only the radiative loss of a perfect absorber with that gap, a film's efficiency would be 27.5%. That is as uncertain as the absorption near the edge.", "The shift exceeds the gap that it corrects, so the strength of the absorption near the edge is uncertain. Where that absorption is strong, the index is uncertain too, even at long wavelengths. In a magnet one shift for all transitions is crude, and those within an ion's own shell, which colour many such crystals, are missing. r²SCAN misplaces the f levels of Eu, so the transitions from or to them are unreliable.", "The remaining notes are on the crystal's structure and ground state.", "The magnetic order is undecided, since the lowest states are too close to rank with confidence.", "The gap depends on the order: in r²SCAN and on the same k-points, another state, with opposed spins and no net moment, has a gap that is 0.06 eV wider."]}, "run_times": {"this_property": ["HSE06 single point with band energies (22 atoms, 3×3×3 k-mesh, bands at 5 k-points, spin-polarised): 51 s on 32 vCPUs (AMD EPYC).", "r²SCAN single point with independent-particle optics (22 atoms, 80 k-points, 235 bands, k·p interpolation between the k-points, spin-polarised): 89 s on 16 vCPUs (AMD EPYC).", "r²SCAN single point with independent-particle optics (22 atoms, 80 k-points, 1 k-point for the optics, 62 empty bands, spin-polarised): 64 s on 16 vCPUs (AMD EPYC).", "Together these used 68 vCPU-minutes."]}}